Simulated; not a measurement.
{"formula": "Nb8Ga", "space_group": "Fmmm", "property": "relaxed structure and formation energy", "method": {"name": "r²SCAN", "program": "dft", "known_error": "On alloys and other crystals with few anions or none in our tests, it missed measured formation enthalpies by 0.05 eV per atom and volumes by 1.5% on average. Its competing phases and elements may have used any of our builds. Put on one zero, their energies agreed within 0.13 meV per atom in nine of ten, but about one magnetic run in fifty ended in another state."}, "notes": ["A learned potential took the relaxation's first steps, and DFT finished it. No distortion of lower symmetry was looked for, except any that an order of spins or orbitals brings, so the crystal may be unstable against one.", "The hull is built from a list of measured and predicted phases of these elements, in the same method. Most of those were relaxed by a learned potential and then loosely by DFT, which in a few left the potential's cell as it was.", "In our tests the cohesive energies of 22 transition metals missed by 0.4 eV per atom on average, and a compound carries its elements' errors in proportion.", "The states at the Fermi level are averaged over about 0.1 eV.", "A label such as Nb1 counts that element's sites, in the structure's order.", "The formation energy is relative to bcc Nb and α-Ga.", "Our list of phases has no other structure of this formula, so none was compared."], "structure": {"cell": {"a": 4.608, "b": 9.84, "c": 14.074}, "sites": [["Nb", "8h", 0, 0.3296, 0], ["Nb", "8i", 0, 0, 0.3381], ["Nb", "16m", 0, 0.1649, 0.1658], ["Ga", "4a", 0, 0, 0]], "relaxed_in": "r²SCAN", "before_relaxation": {"source": "a calculated one from the Alexandria database", "space_group": "Fmmm", "cell": {"a": 4.638, "b": 9.892, "c": 14.145}, "sites": [["Nb", "8h", 0, 0.3295, 0], ["Nb", "8i", 0, 0, 0.3378], ["Nb", "16m", 0, 0.1656, 0.1662], ["Ga", "4a", 0, 0, 0]]}}, "values": {"formation_energy_eV_per_atom": -0.058, "energy_above_hull_meV_per_atom": 67, "cohesive_energy_eV_per_atom": 6.09, "band_gap_eV": 0.0, "states_at_fermi_level_per_eV_per_atom": 0.87, "unenhanced_sommerfeld_coefficient_mJ_per_K2_per_mol_of_atoms": 2.05, "density_g_per_cm3": 8.46, "volume_Å3_per_atom": 17.73, "magnetic_order": "none", "dimensions_of_bonding": 3, "is_polar": false, "nearest_neighbours_Å": {"Nb–Nb": 2.79, "Nb–Ga": 2.84}, "neighbours": {"Nb1": "11 Nb (6 at 2.79 to 2.84 and 5 at 3.28 to 3.35 Å) and 3 Ga (2 at 2.85 and 1 at 3.24 Å)", "Nb2": "12 Nb (8 at 2.82 to 2.92 and 4 at 3.30 to 3.38 Å) and 2 Ga at 3.24 Å", "Nb3": "13 Nb at 2.82 to 3.30 Å and 1 Ga at 2.84 Å", "Ga": "14 Nb (4 at 2.84, 4 at 2.85 and 6 at 3.24 Å)"}, "lowest_mixture_of_other_formulas": [{"formula": "Nb", "share_of_atoms": 0.722}, {"formula": "Nb3Ga2", "space_group": "P4/mbm", "share_of_atoms": 0.278, "formation_energy_eV_per_atom": -0.449, "structure_is_from": "the Materials Project"}], "energy_above_that_mixture_meV_per_atom": 67}, "notes_on_the_results": {"notes": ["The relaxed crystal is itself among the listed phases, one from Alexandria.", "No lower state came from starting with parallel or opposed spins."]}, "run_times": {"relaxation_and_ground_state": ["The learned potential PET-MAD, first guess at the structure, which DFT may not use (9 atoms): 10 s on 4 vCPUs (AMD EPYC).", "r²SCAN single point, 12 runs: from 6 s (9 atoms, 240 k-points, light settings) to 5.1 min (18 atoms, 128 k-points, spin-polarised, light settings) on 4 vCPUs, summing to 8.5 min.", "r²SCAN relaxation (9 atoms, 240 k-points, 6 steps): 12 s on 4 vCPUs (AMD EPYC 9R45).", "r²SCAN single point with band energies (9 atoms, 324 k-points, bands at 258 k-points): 29 s on 4 vCPUs (AMD EPYC).", "Together these used 37 vCPU-minutes."]}}